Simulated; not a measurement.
{"property": "adsorption energy", "adsorbate": "W(CO)6", "adsorbate_name": "hexacarbonyltungsten", "adsorbate_formula": "C6O6W", "surface": "Ru(0001), with a full layer of H in fcc hollows", "series": ["Adsorption of compounds of W on Ru(0001), with a full layer of H in fcc hollows, changing the ligands", "Adsorption of W(CO)6 on Ru(0001), changing how the surface is ended"], "definition": "The energy of the slab with one adsorbate, less those of the relaxed clean slab and the free adsorbate, so that a negative one means binding. It has no zero-point, thermal or spin–orbit term.", "method": "Plane-wave PAW DFT, with a dipole correction and Gaussian smearing of 0.2 eV, extrapolated to none. r²SCAN+rVV10 relaxed the slabs at a cutoff of 570 eV with a shifted 2×2 mesh, and their energies are single points with a shifted 3×3 mesh. rev-vdW-DF2 and vdW-DF2 each relaxed the lowest structure and its references again, with no search of its own (so a looser form may be lower in it) and with the slab scaled to its own lattice, at 510 eV (570 for vdW-DF2). The free adsorbate is in a box, at Γ with 0.01 eV of smearing, relaxed from a conformer that the learned potential OrbMol chose. The DFT code's cutoffs are the middle of a smooth edge, and its single points have its search for lower electronic states. The slab's runs have no spin, and that with the adsorbate was tested for a magnetic state.", "slab": "The slab was cut from the bulk crystal, with 4 atomic layers. The lowest 2 are held at the bulk's places. Its cell has 64 Ru and 16 H, and one adsorbate on one side, which is 0.99 per nm².", "search": "The learned potential PET-MAD with D3 and another learned potential proposed poses from 240 starts and 64 further moves. DFT took a few steps in 12 trials, and went on to relax 5. The search was for the whole molecule, and didn't look for its reactions, whose products may lie much lower. Starts were put in contact, so a barrier may lie between the gas and a structure here.", "known_errors": "This sort of face wasn't checked against measurements. On others r²SCAN+rVV10 mostly bound small adsorbates too strongly, with mean errors of 23% for atoms, radicals and CO on bare metals, 31% for other molecules there and 41% on bare conducting compounds. Against the RPA on its own structures, on Cu, Ru, Mo and TiN, r²SCAN+rVV10 bound molecules more strongly by 0.42 eV on average (44%, in 38 cases), and atoms and radicals by 0.45 eV (12%, in 17). rev-vdW-DF2 did so by 21% and 13%. In 70 random cases, two searches that were at least as thorough as this one differed by over 0.05 eV in five (by up to 1.2 eV, or about 50%), and in a sixth only one of them found a minimum with the molecule whole. So a lower structure is missed in a few per cent or more. In 25 cases, 1.3 to 2 times the area moved the energy by 0.02 eV on average (1%), and 0.19 at most. On ten metallic faces two more held layers moved CO's and O's energies by 0.06 eV on average (2%), and by 0.13 at most.", "adsorption_energy_eV": {"r²SCAN+rVV10": -0.48, "rev-vdW-DF2": -0.35, "vdW-DF2": -0.39}, "agreement": "The 3 functionals agree on the sign. They span 0.13 eV, or 27% of r²SCAN+rVV10's value.", "in_r²SCAN+rVV10": {"geometry": {"about": "A bond here is a distance within 0.4 Å of the sum of two covalent radii, or 0.3 Å with H.", "binding": "No atom of it is within bonding distance of the surface, and it has no ordinary hydrogen bond.", "pair_that_comes_nearest_to_a_bond_ang": {"adsorbate O to surface Ru": 3.51}, "height_of_its_lowest_O_over_the_outermost_Ru_ang": 3.51, "largest_move_in_the_slab_but_for_H_ang": {"Ru": 0.0}, "shortest_distance_to_its_periodic_images_ang": 6.55}, "parts_of_the_energy_eV": {"straining_the_slab": 0.0, "straining_the_adsorbate": 0.01, "joining_the_two_in_those_shapes": -0.49}, "rVV10's_term_within_the_whole_eV": -0.42, "bader_charges_e": {"net_on_the_adsorbate's_atoms": -0.04}, "dipole_of_the_free_adsorbate_debye": 0.0, "work_function_clean_and_covered_eV": [5.08, 4.99], "d_band_centre_of_the_clean_site_from_the_fermi_level_eV": {"Ru": -1.82}, "other_relaxed_structures": [{"binding": "It is split into C5O5W (bonded to the surface's H and Ru) and CO (bonded to the surface's Ru). Within the adsorbate 1 W–C bond opened.", "energy_from_the_same_zero_eV": -0.48}], "structure": {"about": "In Å, from the slab's nearest atom, with z along the outward normal.", "cell_ang": [[10.788, 0.0, 0.0], [-5.394, 9.343, 0.0], [0.0, 0.0, 28.0]], "adsorbate": ["W 2.68 -1.56 4.19", "C 4.39 -1.50 3.06", "O 5.38 -1.46 2.49", "C 3.46 -0.09 5.38", "O 3.89 0.73 6.05", "C 3.57 -2.98 5.38", "O 4.06 -3.76 6.04", "C 1.77 -0.12 3.06", "O 1.25 0.72 2.48", "C 1.89 -3.07 3.06", "O 1.43 -3.94 2.48", "C 1.01 -1.63 5.38", "O 0.08 -1.66 6.04"], "nearest_atoms_of_the_slab": ["H 0.00 0.00 0.00", "H 2.72 -4.67 0.00", "H 5.41 0.02 0.00", "H 0.00 -4.67 0.00", "H 4.04 -2.34 0.00", "H 1.36 -2.31 0.00", "H 2.72 0.00 0.01", "H 1.36 2.35 0.00", "H 6.76 -2.33 0.00", "Ru 1.36 -3.88 -1.03", "Ru 1.36 0.79 -1.03", "Ru 5.40 -1.55 -1.03"]}}, "as_the_other_functionals_relaxed_it": {"rev-vdW-DF2": {"lattice_longer_by_percent": 0.5, "distance_from_its_O_to_Ru_ang": 3.65}, "vdW-DF2": {"lattice_longer_by_percent": 3.6, "distance_from_its_O_to_Ru_ang": 3.66}}, "orbital_levels_from_the_vacuum_eV": {"about": "An empty level within 1.2 eV of the vacuum is left out.", "r²SCAN+rVV10": {"free_adsorbate": {"highest_filled": -6.6, "lowest_empty": -2.74}}}, "runs_below": "They are those on the slab with its adsorbate, and any that ran out of memory. The references' had like inputs, and are left out with their warnings. The first steps were stopped after six on purpose, which the DFT code can call a failure.", "run_times": ["relaxations with a learned potential, and not DFT (93 atoms): 33 s on one shared H100.", "search for poses with the learned potential PET-MAD-S 1.6.0 and D3 (93 atoms): 1,574 s on 16 vCPUs (AMD EPYC).", "r²SCAN+rVV10 first steps from several poses in the DFT code, 4 runs (93 atoms): 347 to 1,454 s each on 8 vCPUs (AMD EPYC, Intel Xeon).", "r²SCAN+rVV10 relaxation, 4 runs (93 atoms): 96 to 857 s each on 8 vCPUs (AMD EPYC, Intel Xeon).", "r²SCAN+rVV10 single point (93 atoms): 1,501 s on 16 vCPUs (Intel Xeon).", "r²SCAN+rVV10 single point, 4 runs (93 atoms): 438 to 607 s each on 8 vCPUs (AMD EPYC, Intel Xeon).", "rev-vdW-DF2 relaxation (93 atoms): 1,090 s on 8 vCPUs (Intel Xeon).", "rev-vdW-DF2 single point (93 atoms): 115 s on 8 vCPUs (AMD EPYC).", "vdW-DF2 relaxation (93 atoms): 407 s on 8 vCPUs (Intel Xeon).", "vdW-DF2 single point (93 atoms): 253 s on 8 vCPUs (Intel Xeon)."]}